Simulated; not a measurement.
{"formula": "Y2AgSi2", "space_group": "C2/m", "property": "magnetic ground state among collinear orders", "method": {"name": "r²SCAN", "program": "dft", "known_error": "On metals with no moment on V to Ni or in an f shell in our tests, it told rightly whether a magnet has a net moment or is an antiferromagnet in 4 of 7, gave moments to 7 of 18 that have no magnetic order, and made weak magnets' moments several times too large. Its competing phases and elements may have used any of our builds. Put on one zero, their energies agreed within 0.13 meV per atom in nine of ten, but about one magnetic run in fifty ended in another state."}, "notes": ["The moments are spins alone, and a site's is that within a sphere whose radius is about 0.4 of its atom's shortest bond.", "A label such as Y1 counts that element's sites, in the structure's order."], "caution": "Some of these results are doubtful; see the notes after them.", "structure": {"cell": {"a": 10.847, "b": 4.264, "c": 10.201, "beta": 118.37}, "sites": [["Y", "4i", 0.0032, 0, 0.1815], ["Y", "4i", 0.1883, 0, 0.6001], ["Ag", "4i", 0.2752, 0, 0.1348], ["Si", "4i", 0.375, 0, 0.9316], ["Si", "4i", 0.483, 0, 0.6101]], "relaxed_in": "r²SCAN", "starting_structure": "a calculated one from the Alexandria database"}, "values": {"magnetic_order": "antiferromagnetic", "kind_of_order_is_decided_in_this_method": true, "net_moment_μB_per_formula_unit": 0.0, "site_moments_μB": {"Y1": [0.08, -0.08], "Y2": [0.14, -0.14]}, "list_of_orders": [{"order": "the ground state's order (spins opposed in all of the Y2–Y2 pairs at 3.60 Å, none at 3.63 Å and none at 7.73 Å)", "energy_meV_per_magnetic_atom": -8.4}, {"order": "spins opposed in all of the Y2–Y2 pairs at 3.60 Å, none at 3.63 Å and all at 7.73 Å", "energy_meV_per_magnetic_atom": -8.2}, {"order": "parallel spins", "energy_meV_per_magnetic_atom": 0}, {"order": "no moments", "energy_meV_per_magnetic_atom": 15.9}]}, "ground_state": {"method": "r²SCAN", "program": "dft", "energy_above_hull_meV_per_atom": 40}, "notes_on_the_results": {"notes": ["By their coarse meshes of k-points, the list's energies can be several meV off.", "Spins are opposed in all of the Y2–Y2 pairs at 3.60 Å and in none at 3.62 Å. DFT often gives a metal weak moments that the real one lacks, so this one's may not be real.", "This is the lowest state found from 13 collinear starts. The list's distances and energies, per Y, are from rougher runs with fewer k-points, on the structure relaxed from parallel spins. With the two compared states relaxed and with the full k-points, this state lies 8.1 meV per Y below parallel spins. Most of the moment lies outside the spheres of the atoms that count as magnetic, so these energies aren't couplings between those atoms' spins."]}}